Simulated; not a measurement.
{"formula": "GdHoCu2O2Se2", "space_group": "P4mm", "property": "band gap", "method": {"name": "HSE06, without phonons or spin–orbit coupling", "program": "our DFT code", "known_error": "In our tests on 80 compounds of Cu or Ag, HSE06 missed the measured gap by 0.35 eV on average, and was usually too narrow."}, "notes": ["Whether the gap is direct is judged in the zone of the magnetic cell, which is twice as large as the crystal's primitive cell and folds its bands.", "Real 4f levels can lie within the gap, and absorb light below it.", "HSE06 with spin–orbit coupling isn't set up here for magnets.", "The remaining notes are on the crystal's structure and ground state.", "Ho is calculated as trivalent, with its 4f electrons held in the core, so their moment and levels are left out. Its PAW file is pslibrary's, regenerated with an added f projector that was set by agreement with VASP.", "r²SCAN binds monovalent Cu in oxides too weakly against divalent Cu and the metal, by about 0.1 eV for each Cu atom in our test against measurement. So it makes Cu₂O unstable against CuO and Cu, though the real one is stable.", "r²SCAN can choose the wrong magnetic order, or give one to a crystal that really has none."], "structure": {"cell": {"a": 3.876, "c": 8.733}, "sites": [["Gd", "1a", 0, 0, 0], ["Ho", "1b", 0.5, 0.5, 0.2594], ["Cu", "2c", 0.5, 0, 0.6302], ["O", "2c", 0.5, 0, 0.1352], ["Se", "1a", 0, 0, 0.45], ["Se", "1b", 0.5, 0.5, 0.812]], "relaxed_in": "r²SCAN", "starting_structure": "a calculated one from the Open Quantum Materials Database"}, "values": {"band_gap_eV": 2.39, "gap_type": "direct", "least_direct_gap_eV": 2.39, "band_gap_with_spin_orbit_eV": null}, "ground_state": {"method": "r²SCAN", "program": "our DFT code", "energy_above_hull_meV_per_atom": 8, "band_gap_eV": 1.72, "magnetic_order_without_the_4f_moments_of_Ho": "antiferromagnetic"}, "run_times": {"this_property": ["Our DFT code, HSE06 single point with band energies (16 atoms, 32 k-points, bands at 1 k-point, spin-polarised): 4.1 min on 16 vCPUs (Intel Xeon)."]}}